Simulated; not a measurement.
{"formula": "GeV2Br6", "space_group": "C2/m", "property": "band gap", "method": {"name": "HSE06, without phonons or spin–orbit coupling", "program": "dft", "known_error": "In our tests on 44 magnetic insulators of 3d metals, HSE06 missed the measured gap, mostly an edge of absorption, by 0.7 eV on average, and was usually too wide."}, "notes": ["Whether the gap is direct is judged in the zone of the magnetic cell, which is twice as large as the crystal's primitive cell and folds its bands.", "Excitations within a partly filled d shell can absorb light far below this gap.", "The remaining notes are on the crystal's structure and ground state.", "r²SCAN+U+rVV10 can choose the wrong magnetic order, or give one to a crystal that really has none."], "caution": "The crystal's structure or ground state is in some doubt; see the notes after the results.", "values": {"band_gap_eV": 3.32, "gap_type": "indirect", "least_direct_gap_eV": 3.36, "sizes_of_the_largest_moments_within_atomic_spheres_μB": {"V": 2.59}}, "structure": {"cell": {"a": 14.266, "b": 3.829, "c": 9.15, "beta": 104.4}, "sites": [["Ge", "2a", 0, 0, 0], ["V", "4i", 0.3311, 0, 0.6629], ["Br", "4i", 0.0362, 0, 0.3147], ["Br", "4i", 0.3018, 0, 0.3653], ["Br", "4i", 0.3542, 0, 0.9605]], "relaxed_in": "r²SCAN+U+rVV10 (U = 1 eV on V)", "starting_structure": "a calculated one from the Alexandria database"}, "ground_state": {"method": "r²SCAN+U+rVV10", "program": "dft", "energy_above_hull_meV_per_atom": 13, "band_gap_eV": 2.63, "magnetic_order": "antiferromagnetic"}, "notes_on_the_results": {"notes": ["The remaining notes are on the crystal's structure and ground state.", "In its magnetic order, a distortion strains the crystal by up to 0.3% and shifts atoms by up to 0.02 Å, which is averaged out in the structure that is given."]}, "run_times": {"this_property": ["HSE06 single point with band energies (18 atoms, 18 k-points, bands at 9 k-points, spin-polarised): 67 s on 16 vCPUs (Intel Xeon)."]}}